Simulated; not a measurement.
{"formula": "Co5Si3", "space_group": "P6_3/mcm", "property": "Bader charges", "method": {"name": "r²SCAN, with Bader's analysis of the density", "program": "our DFT code", "known_error": "In our tests on over 100 crystals, our DFT code's and VASP's mean charges of an element differed by 0.01 e in the median, and by about 0.3 e at most, in perchlorates, where our DFT code's match a calculation with all the electrons."}, "notes": ["Sites are numbered by element in the order of the structure's list, and are given only where an element's atoms differ by 0.05 e or more.", "A Bader charge is not an oxidation state: in a salt it's usually smaller, and in an alloy it also counts how the atoms share the space.", "Our own script averages the atoms' charges, and gives any maximum of the density on a bond between two like atoms of a non-metal or metalloid to those atoms.", "Electrons between the atoms, as in an electride, count as an atom's unless the density has a maximum there.", "The remaining notes are on the crystal's structure and ground state.", "r²SCAN puts the magnetic metals Cr, Fe and Co too low in energy beside many of their compounds, so one that has been made can seem unstable, most of all where that element is among its competing phases.", "r²SCAN can give a metal moments that are too large, or that the real one lacks, and can choose the wrong order."], "caution": "The crystal's structure or ground state is in some doubt; see the notes after the results.", "values": {"mean_charges_e": {"Co": -0.18, "Si": 0.3}, "charges_of_unlike_sites_e": {"Co1": -0.29, "Co2": -0.11}, "mean_basin_volumes_Å3": {"Co": 11.1, "Si": 10.6}}, "structure": {"cell": {"a": 6.606, "c": 4.627}, "sites": [["Co", "4d", "1/3", "2/3", 0], ["Co", "6g", 0.2548, 0, 0.25], ["Si", "6g", 0.6092, 0, 0.25]], "relaxed_in": "r²SCAN", "starting_structure": "a calculated one from the Alexandria database"}, "ground_state": {"method": "r²SCAN", "program": "our DFT code", "energy_above_hull_meV_per_atom": 47, "magnetic_order": "ferromagnetic"}, "notes_on_the_results": {"notes": ["The remaining notes are on the crystal's structure and ground state.", "Another structure of this formula, one built by analogy in space group Pbam, lies 41 meV per atom below the crystal."]}, "run_times": {"this_property": ["Our DFT code, r²SCAN single point with Bader charges (16 atoms, 704 k-points, spin-polarised): 52 s on 16 vCPUs (AMD EPYC)."]}}